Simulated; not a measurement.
{"formula": "Co3Si", "space_group": "Fm-3m", "property": "magnetic ground state among collinear orders", "method": {"name": "r²SCAN", "program": "dft", "known_error": "On metals of V to Ni other than oxides and halides in our tests, it told rightly whether a magnet has a net moment or is an antiferromagnet in 82 of 96, made strong magnets' net moments 14% too large on average, and gave moments to 13 of 22 that have no magnetic order. Its competing phases and elements may have used any of our builds. Put on one zero, their energies agreed within 0.13 meV per atom in nine of ten, but about one magnetic run in fifty ended in another state."}, "notes": ["The moments are spins alone, and a site's is that within a sphere whose radius is about 0.4 of its atom's shortest bond.", "A label such as Co1 counts that element's sites, in the structure's order.", "Moments that are too large can reverse the polarisation's sign, as they do in iron.", "In our tests r²SCAN made most magnetic metals' net moments too large, a few by over half. A weak moment can be several times too large, and even a large one may not be real."], "caution": "Some of these results are doubtful; see the notes after them.", "values": {"magnetic_order": "ferromagnetic", "kind_of_order_is_decided_in_this_method": true, "net_moment_μB_per_formula_unit": 4.3, "magnetisation_T": 1.18, "site_moments_μB": {"Co1": 1.81, "Co2": 1.41, "Si": -0.04}, "spin_polarisation_at_fermi_level_percent": -53, "list_of_orders": [{"order": "parallel spins", "energy_meV_per_magnetic_atom": 0}, {"order": "spins opposed in 1/4 of the Co1–Co2 pairs at 2.40 Å and 1/3 of the Co2–Co2 pairs at 2.77 Å", "energy_meV_per_magnetic_atom": 115}, {"order": "spins opposed in 1/4 of the Co1–Co2 pairs at 2.40 Å and half of the Co2–Co2 pairs at 2.77 Å", "energy_meV_per_magnetic_atom": 139}]}, "structure": {"cell": {"a": 5.543}, "sites": [["Co", "4a", 0, 0, 0], ["Co", "8c", 0.25, 0.25, 0.25], ["Si", "4b", 0.5, 0.5, 0.5]], "relaxed_in": "r²SCAN", "starting_structure": "a calculated one from the Alexandria database"}, "ground_state": {"method": "r²SCAN", "program": "dft", "energy_above_hull_meV_per_atom": 0}, "notes_on_the_results": {"notes": ["By their coarse meshes of k-points, the list's energies can be several meV off.", "The polarisation is averaged over about 0.1 eV, and is negative since it favours the minority spin.", "The crystal's relaxation moved far from the starting structure.", "The crystal's relaxation began in space group I4/mmm with 4 atoms in the primitive cell, and ended within 0.03 Å of the higher symmetry of space group Fm-3m.", "This is the lowest state found from 14 collinear starts. The list's distances and energies, per Co, are from rougher runs with fewer k-points, on the structure relaxed from parallel spins. With the two compared states relaxed and with the full k-points, the best other state of short period (spins opposed in 1/4 of the Co1–Co2 pairs at 2.40 Å and half of Co2–Co2 at 2.77 Å) lies 131 meV per Co higher. An order that turns over less often, as with two layers up and two down, or unevenly, as with one spin in four, lies closer to parallel spins, at +95 meV per Co with the full k-points, but isn't counted as the best other state. The list leaves out further states, from +158 up."]}}